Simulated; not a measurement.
{"formula": "Ta2VO6", "space_group": "P4_2/mnm", "property": "lattice thermal conductivity", "of": {"temperature_K": 300}, "method": {"name": "the phonons' Boltzmann equation with three-phonon, four-phonon and isotope scattering but none by spins, and wave-like tunnelling between branches, on forces from r²SCAN+U", "program": "The DFT code, phono3py 4.13 and FourPhonon 1.3, with our own scripts for the force constants", "known_error": "In our test of r²SCAN near 300 K on 44 crystals that are bonded in three dimensions, it lay typically 13% above single crystals' measured values and 50% above polycrystals', and one in ten was off by a factor of 2. None of those was a metal or a magnet, or held hydrogen."}, "notes": ["The conductivity is a mean over directions, for the perfect lattice as it is at 0 K, whether or not that survives to this temperature.", "The force constants were fitted to the forces in 34 randomly displaced supercells, with Born charges found by perturbation theory with PBEsol+U, on the crystal as relaxed in that.", "The strongest bonds set the cubic forces' share, which says little of a loosely held atom.", "The carriers' medians are weighted by the heat that each mode carries, and that of the free path needn't be the product of the other two. These medians follow whichever modes still carry the heat, so more scattering can raise them.", "Branches are counted from the lowest at each wavevector.", "The phonons' mesh has 405 wavevectors, and a listed mode's share of the heat is that of all its equivalent wavevectors together. The modes nearest Γ also stand for the longer waves that the mesh misses, so their shares, and those of the lowest frequencies, depend on the mesh.", "Tunnelling between branches is in the conductivity, and is left out of the shares of the heat and of the medians. Tunnelling isn't calculated again for any figure in grains, with one isotope or without four-phonon scattering.", "The grains' walls are taken to scatter every phonon.", "The heat capacity and the diffusivity too are the vibrations' alone.", "Wavevectors q are in the reciprocal axes of the conventional cell.", "The values leave out spin–orbit coupling.", "The remaining notes are on the crystal's structure and ground state.", "In our tests on oxides, the gap in r²SCAN with a U missed measured ones by 0.5 eV on average, and was about as often too wide as too narrow.", "r²SCAN+U can choose the wrong magnetic order, or give one to a crystal that really has none."], "caution": "The crystal's structure or ground state is in some doubt; see the notes after the results.", "values": {"conductivity_W_per_m_K": 9.5, "conductivity_by_axis_W_per_m_K": {"a": 10, "b": 10, "c": 8.5}, "isotopically_pure_conductivity_W_per_m_K": 9.6, "conductivity_in_100_nm_grains_W_per_m_K": 6.3, "lattice_thermal_diffusivity_mm2_per_s": 3.5, "isochoric_heat_capacity_MJ_per_m3_K": 2.71, "heat_carriers": {"median_free_path_nm": 35, "median_speed_km_per_s": 2.9, "median_lifetime_ps": 11, "percent_of_heat_capacity_that_carries_half_the_heat": 1.0}, "frequency_below_which_heat_is_carried_cm-1": {"50%": 77, "90%": 250}, "percent_of_heat_by_frequency_cm-1": {"0 to 50": 30, "50 to 100": 38, "100 to 150": 13, "150 to 200": 5, "200 to 250": 4, "250 to 300": 4, "300 to 350": 2, "over 350": 4}, "percent_of_heat_by_branch": {"1": 21, "2": 11, "3": 17, "4": 11, "5": 15, "6": 3, "7 to 54": 23}, "modes_that_carry_the_most_heat": [{"branch": 1, "at": "q = (1/9, 0, 0)", "equivalent_wavevectors": 4, "frequency_cm-1": 24, "speed_km_per_s": 3.1, "lifetime_ps": 160, "percent_of_heat": 6.0}, {"branch": 1, "at": "q = (1/9, 0, 1/5)", "equivalent_wavevectors": 8, "frequency_cm-1": 34, "speed_km_per_s": 3.0, "lifetime_ps": 72, "percent_of_heat": 4.3}, {"branch": 5, "at": "q = (1/9, 0, 1/5)", "equivalent_wavevectors": 8, "frequency_cm-1": 67, "speed_km_per_s": 5.6, "lifetime_ps": 18, "percent_of_heat": 3.8}, {"branch": 3, "at": "q = (2/9, 1/9, 0)", "equivalent_wavevectors": 8, "frequency_cm-1": 53, "speed_km_per_s": 5.2, "lifetime_ps": 22, "percent_of_heat": 3.1}, {"branch": 1, "at": "q = (1/9, 1/9, 0)", "equivalent_wavevectors": 4, "frequency_cm-1": 24, "speed_km_per_s": 2.2, "lifetime_ps": 170, "percent_of_heat": 2.8}, {"branch": 1, "at": "q = (0, 0, 1/5)", "equivalent_wavevectors": 2, "frequency_cm-1": 23, "speed_km_per_s": 2.9, "lifetime_ps": 150, "percent_of_heat": 2.3}, {"branch": 2, "at": "q = (0, 0, 1/5)", "equivalent_wavevectors": 2, "frequency_cm-1": 23, "speed_km_per_s": 2.9, "lifetime_ps": 150, "percent_of_heat": 2.3}, {"branch": 2, "at": "q = (1/9, 0, 0)", "equivalent_wavevectors": 4, "frequency_cm-1": 39, "speed_km_per_s": 4.9, "lifetime_ps": 24, "percent_of_heat": 2.3}], "heat_capacity_weighted_anharmonic_linewidth_percent_of_frequency": 1.9, "cubic_forces_at_classical_thermal_displacements_percent_of_harmonic": 15, "four_phonon_percent_of_heat_carrying_phonons_scattering": 13, "tunnelling_percent_of_conductivity": 5}, "structure": {"cell": {"a": 4.778, "c": 9.149}, "sites": [["Ta", "4e", 0, 0, 0.3306], ["V", "2a", 0, 0, 0], ["O", "4f", 0.313, 0.313, 0], ["O", "8j", 0.2951, 0.2951, 0.3233]], "relaxed_in": "r²SCAN+U (U = 1 eV on V)", "starting_structure": "a measured one from the Crystallography Open Database"}, "ground_state": {"method": "r²SCAN+U", "program": "dft", "energy_above_hull_meV_per_atom": 0, "magnetic_order": "antiferromagnetic"}, "notes_on_the_results": {"notes": ["The forces are those of the antiferromagnetic state that was calculated, at 0 K. Its spins then have less symmetry than the crystal, so the fit averages the force constants over their domains, and misses the harmonic forces by 0.5%. Heat that the spins carry is left out, and so is their scattering of phonons. That scattering would lower the lattice's part, above all where the spins are disordered. In our test at 300 K, MnF₂, MnO and MnTe, and NiO and Fe₂O₃ with a U, came out at 0.7 to 1.4 times their measured conductivities, but Cr₂O₃ at 3.4 times.", "The conductivity would be 19% higher without four-phonon scattering, and 1% higher in the relaxation-time approximation.", "Our own correction for the longest sound waves, which phono3py's mesh samples poorly, gives 13% of the conductivity.", "A separate calculation of its harmonic spectrum, by frozen waves, found no imaginary mode at its own wavevectors.", "The remaining notes are on the crystal's structure and ground state.", "Its volume ends 5% larger than in the measured structure from which it began, which is beyond the usual error.", "The lowest calculated mixture of competing phases rests on the fitted energy of V, with which that metal's compounds are usually off by 0.1 eV for each of its atoms, and seldom by over 0.3. Alloys and other metal-rich compounds of V are left out in r²SCAN+U, and one of them might lower the mixture."]}, "run_times": {"this_property": ["Drawing of randomly displaced supercells: 3 s on 4 vCPUs (AMD EPYC).", "r²SCAN+U single point, 38 runs (spin-polarised): from 47 s (144 atoms, 4 k-points) to 4.1 min (180 atoms, 9 k-points) on 16 vCPUs (AMD EPYC), summing to 61 min.", "PBEsol+U single point (36 atoms, 24 k-points, spin-polarised): 32 s on 4 vCPUs (AMD EPYC).", "PBEsol+U single point, 2 runs (36 atoms, spin-polarised): 20 s (90 k-points) and 29 s (96 k-points) on 16 vCPUs (AMD EPYC).", "PBEsol+U relaxation (36 atoms, 54 k-points, spin-polarised, 6 steps): 31 s on 16 vCPUs (AMD EPYC).", "PBEsol+U single point with band energies, 2 runs (36 atoms, 90 k-points, spin-polarised): 40 s (bands at 21 k-points) and 65 s (bands at 63 k-points) on 16 vCPUs (AMD EPYC).", "PBEsol+U DFPT permittivity and Born charges with their ground state (36 atoms, 60 k-points, 240-point k-mesh for the field's response in a reduced basis, spin-polarised): 8.1 min on 32 vCPUs (AMD EPYC).", "phono3py and FourPhonon, phonon Boltzmann transport with three-phonon scattering and randomly sampled four-phonon processes, after a fit of force constants to given forces (18 atoms, 405 three-phonon q-points): 2.6 min on 16 vCPUs (AMD EPYC).", "Together these used 22 vCPU-hours."]}}